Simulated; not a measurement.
{"formula": "Sr3MnNb2O9", "space_group": "P-3m1", "property": "refractive index and optical absorption", "method": {"name": "r²SCAN+U by independent particles, moved to HSE06's gap, without excitons, local fields, phonons or spin–orbit coupling", "program": "dft", "known_error": "We have no test on magnets, and in our tests on 54 other crystals with direct gaps over 1.2 eV, it missed the refractive index measured below the gap by 3% on average."}, "notes": ["In a magnet one shift for all transitions is crude, and those within an ion's own shell, which colour many such crystals, are missing.", "The onsets share the error of HSE06's gap. In our tests on 44 magnetic insulators of 3d metals, HSE06 missed the measured gap, mostly an edge of absorption, by 0.7 eV on average, and was usually too wide.", "The remaining notes are on the crystal's structure and ground state.", "In our tests on oxides of divalent Mn or Ni, the gap in r²SCAN with a U was mostly too narrow, by up to 1.8 eV.", "r²SCAN+U can choose the wrong magnetic order, or give one to a crystal that really has none."], "caution": "Some of these results are doubtful; see the notes after them.", "structure": {"cell": {"a": 5.717, "c": 7.043}, "sites": [["Sr", "1a", 0, 0, 0], ["Sr", "2d", "1/3", "2/3", 0.3314], ["Mn", "1b", 0, 0, 0.5], ["Nb", "2d", "1/3", "2/3", 0.8235], ["O", "3e", 0.5, 0, 0], ["O", "6i", 0.1712, 0.8288, 0.6776]], "relaxed_in": "r²SCAN+U (U = 1.7 eV on Mn)", "starting_structure": "a calculated one from the Open Quantum Materials Database"}, "values": {"refractive_index_at_long_wavelengths": 2.1, "electronic_permittivity": 4.4, "refractive_index_at_589_nm": 2.16, "refractive_index_at_589_nm_by_polarisation": {"across c": 2.17, "along c": 2.15}, "birefringence_at_long_wavelengths": 0.02, "birefringence_at_589_nm": 0.017, "abbe_number": null, "onset_of_direct_absorption_at_1_per_μm_eV": 2.9, "onset_above_band_gap_eV": 0.54, "onset_of_direct_absorption_at_10_per_μm_eV": 4.47, "direct_absorption_at_589_nm_per_μm": 0, "efficiency_of_an_ideal_solar_cell_0.5_μm_thick_by_direct_absorption_percent": 4.5}, "ground_state": {"method": "r²SCAN+U", "program": "dft", "energy_above_hull_meV_per_atom": 7, "magnetic_order": "antiferromagnetic"}, "notes_on_the_results": {"notes": ["Every transition is moved up by 0.92 eV, which makes the least direct gap 2.51 eV, as in HSE06. The band gap in HSE06 is 2.36 eV, and without phonons nothing is absorbed between the two.", "The transition across r²SCAN+U's least direct gap is forbidden or nearly so: its Kane energy 2|p|²/m is under 0.01 eV. The first transition at that point whose mean Kane energy is 1 eV or more lies 2.50 eV higher.", "Direct absorption that is under 1 per μm, but can still matter in a thick piece, begins at the least direct gap of 2.51 eV.", "Some polarisation reaches 1 per μm at 2.79 eV, and at 3.50 eV all of them do, a spread of 0.72 eV. By axis, it is first reached at 3.45 eV across c and 2.79 eV along c. In between, the strongest absorption falls back to 1.2 per μm, at 3.13 eV.", "Up to 10 eV, the mean ε₂, smoothed, has peaks of 1.7 at 4.6 eV, 6.9 at 6.7 eV and 5.8 at 9.4 eV.", "The mean index rises by 0.0577 from 656 to 486 nm, for an Abbe number of 20.1, which doesn't count, since the crystal absorbs at or near those wavelengths.", "Sunlight (AM1.5G) offers 8.1 mA/cm² above the band gap of 2.36 eV, of which a film 500 nm thick on a mirror, with no reflection at its front, absorbs 2.4 by direct transitions. With only the radiative loss of a perfect absorber with that gap, a film's efficiency would be 4.5%.", "The order of its spins splits polarisations that the given structure makes alike, so the spread of the onsets is unsure, and the birefringence may owe something to that order.", "The remaining notes are on the crystal's structure and ground state.", "The crystal lies 7 meV per atom above another structure of this formula, one from our own calculations in space group P321."]}, "run_times": {"this_property": ["HSE06 single point with band energies (30 atoms, 18 k-points, bands at 8 k-points, spin-polarised): 70 s on 16 vCPUs (AMD EPYC).", "r²SCAN+U single point with independent-particle optics, 2 runs (30 atoms, 144 k-points, spin-polarised): 97 s (1 k-point for the optics, 102 empty bands) and 95 min (147 empty bands) on 16 vCPUs (AMD EPYC).", "Together these used 26 vCPU-hours."]}}